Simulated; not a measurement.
{"subject": "2H-MoSe₂ with Ta on 2% of the Mo sites (3.2×10²⁰ cm⁻³)", "series": ["Dopants on 2% of the Mo sites of 2H-MoSe₂ (3.2×10²⁰ cm⁻³)", "Ta on Mo in 2H-MoSe₂"], "host": {"name": "2H-MoSe₂", "space_group": "P6_3/mmc", "conventional_vectors_ang": {"a": [3.305, 0.0, 0.0], "b": [-1.653, 2.863, 0.0], "c": [0.0, 0.0, 13.093]}, "about": "Its lattice was relaxed beforehand in our DFT code, with r²SCAN+rVV10. It's the bulk layered crystal, and not a monolayer. Where the cell has several layers, only one holds a dopant.", "conduction_edge_at": "0.54 of the way from Γ to K", "valence_edge_at": "Γ"}, "cell": {"about": "One neutral dopant in a periodic cell with the undoped lattice, so the dopants form an ordered array, all of them substitutional, with no pairs, clusters or compensating defects. It doesn't show whether so much can be dissolved, or how much of it would be active in a real sample. In particular, one neutral dopant can't form a negative DX centre by taking another's electron.", "formula": "Mo49Se100Ta", "nearest_dopants_apart_ang": 13.1, "vectors_ang": [[0.0, 0.0, -13.093], [8.263, -14.313, 0.0], [-16.527, 0.0, 0.0]]}, "structure": {"method": "r²SCAN+rVV10 in VASP 6.6.1 (our patched build), on a k-mesh of 3×3×3, through Γ, with our own optimiser. PBEsol first relaxed 6 starts with no symmetry in a cell of 72 atoms: the dopant on its site, with its neighbours moved out or in, with a bond broken in either of two ways, and shaken. r²SCAN+rVV10 then relaxed the lowest few there, each with the symmetry that it nearly had, and the best once more with no symmetry and a bond stretched. The lowest, and up to three others that might be lower at this concentration, were then relaxed in this cell. A form with less symmetry is taken only if it's lower by about 0.03 eV. In r²SCAN+rVV10, a dopant whose valence differs from the replaced atom's began with a moment, and unless one is given lost it, or was lower without it. A hybrid's own relaxation, which wasn't run, might trap a carrier that this leaves free.", "site": "Mo site, beside 6 Se", "point_group": "-6m2", "keeps_the_site's_symmetry": true, "dopant's_move_ang": 0.0, "bonds_ang": ["Se 2.563", "Se 2.563", "Se 2.563", "Se 2.563", "Se 2.563", "Se 2.563"], "the_replaced_atom's_bonds_ang": ["Se 2.530", "Se 2.530", "Se 2.530", "Se 2.530", "Se 2.530", "Se 2.530"], "atoms_near_the_dopant_ang": ["Ta 0.000 0.000 0.000", "Se 1.682 -0.971 1.673", "Se 1.682 -0.971 -1.673", "Se -1.682 -0.971 1.673", "Se -1.682 -0.971 -1.673", "Se 0.000 1.942 1.673", "Se 0.000 1.942 -1.673", "Mo -3.329 -0.002 0.000", "Mo 3.329 -0.002 0.000", "Mo 1.667 -2.882 0.000", "Mo -1.667 -2.882 0.000", "Mo -1.662 2.884 0.000", "Mo 1.662 2.884 0.000", "Se 0.000 -3.818 1.655", "Se 0.000 -3.818 -1.655", "Se -3.306 1.909 1.655", "Se -3.306 1.909 -1.655", "Se 3.306 1.909 1.655", "Se 3.306 1.909 -1.655"]}, "lattice_strain": {"method": "r²SCAN+rVV10 in VASP 6.6.1 (our patched build): the doped cell's stress, less the undoped cell's and corrected for the plane waves' cutoff and the forces left on its atoms, over the host's stiffness. This is the strain that would free the cell, to first order, averaged over the dopant's orientations. It includes the free carriers' own effect. The bands below are at the undoped lattice, and the gap's further change is the undoped host's under this strain, in r²SCAN+rVV10.", "known_error": "Against measured lattices, for 17 dopants in Si, Ge, diamond, GaAs, GaSb and two oxides, the median error in the strain over the dopants' density was 0.25 Å³, or 9%, with every sign right, which passed our check. In those oxides, Nb's in SrTiO₃ was 1% too large, and Sn's in In₂O₃ 37% too small. It has no layered host.", "mean_linear_strain_percent": -0.025, "by_axis_percent": {"across c": 0.165, "along c": -0.407}, "linear_strain_over_the_dopants'_density_ang3": -0.78, "gap's_further_change_eV": -0.023}, "bands": {"method": "Each method is a self-consistent run in VASP 6.6.1 (our patched build) on the structure above, with a Gaussian smearing of 0.08 eV and no spin–orbit coupling. Our own script unfolds its orbitals by projecting them on the host's Bloch states. A doped cell's band edge is where most of the weight of the host's edge state has gone, so the dopant's own states may lie in the gap beyond it. Where the dopant splits degenerate states, an edge or valley is the mean of those that fold onto one k-point of the cell. Changes are from the same cell with no dopant, and an edge's own shift is against the mean potential at the cores of the host's atoms beyond the dopant's neighbours. A share on an atom is that of the weight within all the atoms' spheres. Carriers count as free where over half of their orbital (or 35%, if that gives a whole number of them) lies on the host's few states nearest the edge, or nearly all on its nearest dozen, and the edge itself holds some. Two filled orbitals that share one such state evenly count as one. The plane waves reach 330 eV, with the PAW files Mo_sv, Se_GW and Ta_pv. The undoped host's Fermi surface for that many carriers comes from fine k-meshes of its primitive cell, in the same method, at 0 K, and gives the rigid bands' values. The unfolded band's shift and slope at one pair of k-points then give the values with the dopant, and those with the same carriers in a uniform background in its place. Those points lie away from the array's Bragg planes, on HSE06's surface for the nearest of 0.5, 1, 2 or 3 carriers in the cell. An ordered array also slows an orbital just by mixing in the host's states that it folds nearby, as a random alloy wouldn't. So the slope is divided by that which the same mixture of up to 14 of the nearest would have in the rigid bands. The Fermi level and the edges keep the array's repulsion between those states, except among nearly level ones, whose mean is taken. The optical mass is ne²/ε₀ωp², with ωp unscreened, so a measured plasma edge lies lower by about √ε∞. It has no enhancement by phonons. None of these functionals has the carriers' dynamical screening, which narrows a real doped crystal's gap, and only the hybrid has part of their exchange. The array folds host states near the valence edge onto each other, and the dopant's self-consistent potential mixes them. The scattering potential is the root-mean-square matrix element between those that first become nearly level, about 0.25 eV from the edge and 0.44 Å⁻¹ apart, times the cell's volume. Where a second band is nearly level at the same wavevector, the mean includes the element with it too, which may be zero by symmetry. In the Born approximation the rate of scattering between them goes as its square. It isn't a mobility, and says nothing of scattering between other states. It's left out where the dopant mixes them strongly with further levels.", "known_error": "The masses missed our check against measured plasma energies: for 10 pairs of host and dopant, HSE06's median error was 32%, and the meta-GGAs' 19 to 34%. In HSE06, Mo in In₂O₃ got no mass, and counts as a miss. P in Ge was within 1%, Sn in In₂O₃ about 10% too light, C in GaAs 45% too heavy, and Nb in SrTiO₃ 65% too light. Two labs' masses for Al in ZnO themselves differ by a factor of 1.8. The rise of the absorption edge, or of the Fermi level over the valence edge, missed our check: for 10 donors in oxides and GaN, HSE06's was always above the measured one, by a median of 0.24 eV, or 82%, and the meta-GGAs' by 0.23 to 0.29 eV. It had the right order in 39 of the 41 pairs of one lab's samples that differ by over 0.05 eV. The gap's narrowing by carriers missed our check: for Si in β-Ga₂O₃ and Zn in GaAs, HSE06 gave only about 12% of that inferred from measurements, and the meta-GGAs about 5%. In our tests on F in ZnO and Al in Si, a cutoff of 620 eV with finer grids moved the meta-GGAs' change of gap, Fermi level and mass by at most 1%. For Al in 54 atoms of Si, a finer k-mesh moved HSE06's by 3%, 1% and under 1%. The array's shape matters. For 147 dopants in two shapes of cell, scaled to one concentration, r²SCAN's change of gap differed by a median of 0.012 eV (28% of it), and for one in ten by over 0.04 eV, or more than its own size. Between two shapes of cell, for 120 donors and acceptors in r²SCAN, the dopant's effect on the Fermi level differed by a median of 0.006 eV (2% of its depth), and for one in ten by over 0.04 eV (9%). Its effect on the mass differed by under 4% of the mass for nine in ten. ", "r²SCAN, a meta-GGA": {"k_mesh": "3×3×3, through Γ", "spin": "It was run without spin.", "outcome": "Each dopant gives 1 free hole to the host's valence band, or 3.2×10²⁰ cm⁻³.", "undoped_gap_eV": 0.998, "gap_change_eV": -0.02, "conduction_edge": {"shift_eV": 0.017, "weight_kept_percent": 98, "on_the_dopant_percent": 0.2}, "valence_edge": {"shift_eV": 0.037, "weight_kept_percent": 96, "on_the_dopant_percent": 1.8}, "next_valleys": [{"band": "conduction", "at": "0.25 of the way from K to H", "from_the_edge_when_undoped_eV": 0.179, "change_eV": 0.003}, {"band": "valence", "at": "K", "from_the_edge_when_undoped_eV": 0.323, "change_eV": -0.041}], "free_holes": {"with_the_dopant": {"fermi_level_below_the_valence_edge_eV": 0.16, "fermi_level_below_the_conduction_edge_eV": 1.137, "optical_mass_in_electron_masses": 0.984, "unscreened_plasma_energy_eV": 0.673}, "undoped_in_a_uniform_background": {"gap_change_eV": 0.004, "fermi_level_below_the_valence_edge_eV": 0.179, "optical_mass_in_electron_masses": 0.949, "unscreened_plasma_energy_eV": 0.685}, "undoped_with_rigid_bands": {"fermi_level_below_the_valence_edge_eV": 0.18, "optical_mass_in_electron_masses": 0.946, "optical_mass_by_axis": {"across c": 0.864, "along c": 1.17}, "unscreened_plasma_energy_eV": 0.686, "states_at_the_fermi_level_per_eV_cm3": 2.7e+21}, "rigid_bands'_change_with_spin_orbit_coupling": {"fermi_level's_depth_eV": 0.001, "optical_mass_percent": -1}}, "band_at_the_fermi_surface": {"slope_over_the_undoped_band's": 0.96, "with_only_the_seven_nearest_put_down_to_the_array": 0.94, "with_the_array's_own_slowing": 0.78, "weight_kept_percent": 82, "on_the_dopant_percent": 3.8, "mostly_in_its_shell": "d", "on_the_replaced_atom_when_undoped_percent": 1.4}, "scattering_potential_for_holes_eV_ang3": 120.0}, "TASK, a meta-GGA made for band gaps": {"k_mesh": "3×3×3, through Γ", "spin": "It was run without spin.", "outcome": "Each dopant gives 1 free hole to the host's valence band, or 3.2×10²⁰ cm⁻³.", "undoped_gap_eV": 1.223, "gap_change_eV": -0.028, "conduction_edge": {"shift_eV": 0.016, "weight_kept_percent": 98, "on_the_dopant_percent": 0.2}, "valence_edge": {"shift_eV": 0.044, "weight_kept_percent": 96, "on_the_dopant_percent": 2.0}, "next_valleys": [{"band": "conduction", "at": "0.25 of the way from K to H", "from_the_edge_when_undoped_eV": 0.032, "change_eV": 0.006}, {"band": "valence", "at": "K", "from_the_edge_when_undoped_eV": 0.33, "change_eV": -0.044}], "free_holes": {"with_the_dopant": {"fermi_level_below_the_valence_edge_eV": 0.165, "fermi_level_below_the_conduction_edge_eV": 1.36, "optical_mass_in_electron_masses": 0.936, "unscreened_plasma_energy_eV": 0.69}, "undoped_in_a_uniform_background": {"gap_change_eV": 0.003, "fermi_level_below_the_valence_edge_eV": 0.19, "optical_mass_in_electron_masses": 0.9, "unscreened_plasma_energy_eV": 0.703}, "undoped_with_rigid_bands": {"fermi_level_below_the_valence_edge_eV": 0.19, "optical_mass_in_electron_masses": 0.898, "optical_mass_by_axis": {"across c": 0.827, "along c": 1.08}, "unscreened_plasma_energy_eV": 0.704, "states_at_the_fermi_level_per_eV_cm3": 2.6e+21}}, "band_at_the_fermi_surface": {"slope_over_the_undoped_band's": 0.96, "with_only_the_seven_nearest_put_down_to_the_array": 0.93, "with_the_array's_own_slowing": 0.75, "weight_kept_percent": 79, "on_the_dopant_percent": 4.3, "mostly_in_its_shell": "d", "on_the_replaced_atom_when_undoped_percent": 1.4}, "scattering_potential_for_holes_eV_ang3": 130.0}, "LAK, a meta-GGA made for gaps and bonding": {"k_mesh": "3×3×3, through Γ", "spin": "It was run without spin.", "outcome": "Each dopant gives 1 free hole to the host's valence band, or 3.2×10²⁰ cm⁻³.", "undoped_gap_eV": 1.063, "gap_change_eV": -0.023, "conduction_edge": {"shift_eV": 0.018, "weight_kept_percent": 98, "on_the_dopant_percent": 0.2}, "valence_edge": {"shift_eV": 0.041, "weight_kept_percent": 96, "on_the_dopant_percent": 1.8}, "next_valleys": [{"band": "conduction", "at": "0.25 of the way from K to H", "from_the_edge_when_undoped_eV": 0.172, "change_eV": 0.004}, {"band": "valence", "at": "K", "from_the_edge_when_undoped_eV": 0.315, "change_eV": -0.036}], "free_holes": {"with_the_dopant": {"fermi_level_below_the_valence_edge_eV": 0.161, "fermi_level_below_the_conduction_edge_eV": 1.2, "optical_mass_in_electron_masses": 0.974, "unscreened_plasma_energy_eV": 0.676}, "undoped_in_a_uniform_background": {"gap_change_eV": 0.001, "fermi_level_below_the_valence_edge_eV": 0.182, "optical_mass_in_electron_masses": 0.937, "unscreened_plasma_energy_eV": 0.689}, "undoped_with_rigid_bands": {"fermi_level_below_the_valence_edge_eV": 0.182, "optical_mass_in_electron_masses": 0.936, "optical_mass_by_axis": {"across c": 0.87, "along c": 1.1}, "unscreened_plasma_energy_eV": 0.69, "states_at_the_fermi_level_per_eV_cm3": 2.7e+21}}, "band_at_the_fermi_surface": {"slope_over_the_undoped_band's": 0.96, "with_only_the_seven_nearest_put_down_to_the_array": 0.93, "with_the_array's_own_slowing": 0.77, "weight_kept_percent": 81, "on_the_dopant_percent": 3.8, "mostly_in_its_shell": "d", "on_the_replaced_atom_when_undoped_percent": 1.4}, "scattering_potential_for_holes_eV_ang3": 120.0}, "no_result": {"HSE06": "It wasn't run in this cell."}, "agreement": "The methods agree on the number of free carriers. At the undoped lattice the gap narrows in r²SCAN, TASK and LAK. Against the rigid bands', the optical mass changes by no more than 8% in r²SCAN, TASK and LAK."}, "run_times": ["PBEsol relaxation of a doped cell in VASP, 6 runs (72 atoms): 546 to 1,837 s each on 16 vCPUs (AMD EPYC).", "r²SCAN+rVV10 relaxation of a doped cell in VASP, 3 runs (72 to 150 atoms): 1,138 to 3,087 s each on 32 vCPUs (AMD EPYC, Intel Xeon).", "r²SCAN bands of the doped cell in VASP (150 atoms): 2,835 s on 32 vCPUs (Intel Xeon).", "r²SCAN bands of the undoped cell in VASP (150 atoms): 2,495 s on 32 vCPUs (AMD EPYC).", "r²SCAN bands of the undoped cell with carriers in a uniform background in VASP (150 atoms): 2,523 s on 32 vCPUs (Intel Xeon).", "TASK bands of the doped cell in VASP (150 atoms): 2,365 s on 32 vCPUs (AMD EPYC).", "TASK bands of the undoped cell in VASP (150 atoms): 2,337 s on 32 vCPUs (Intel Xeon).", "TASK bands of the undoped cell with carriers in a uniform background in VASP (150 atoms): 1,052 s on 32 vCPUs (AMD EPYC).", "LAK bands of the doped cell in VASP (150 atoms): 3,004 s on 32 vCPUs (AMD EPYC).", "LAK bands of the undoped cell in VASP (150 atoms): 3,964 s on 32 vCPUs (AMD EPYC).", "LAK bands of the undoped cell with carriers in a uniform background in VASP (150 atoms): 2,312 s on 32 vCPUs (Intel Xeon).", "r²SCAN+rVV10 stress of the doped cell in VASP (150 atoms): 3,186 s on 32 vCPUs (AMD EPYC).", "r²SCAN+rVV10 stress of the undoped cell in VASP (150 atoms): 3,152 s on 32 vCPUs (AMD EPYC)."]}